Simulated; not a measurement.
{"title": "On α-AlF₃(11-20), one Al atom takes 1 CO", "sort": "ligand addition", "process": "A model of a step in thermal atomic layer etching. Materials and reagents are varied systematically, so this pair needn't be a known or workable etch.", "surface": "α-AlF₃(11-20). The reacting atom is one of the top Al atoms, chosen for its low coordination. It starts with 5 F as neighbours, of which 1 F is terminal.", "notation": "Each energy is that of its equation's right side less the left, so it's negative where energy is released. What isn't in square brackets is a gas.", "series": [{"series": "On fluorides and fluorinated surfaces, a metal atom takes 1 CO", "what_changes": "the surface", "here": "α-AlF₃(11-20)"}, {"series": "On surfaces of AlF₃, a metal atom takes 1 CO", "what_changes": "the face or the site", "here": "α-AlF₃(11-20)"}, {"series": "On α-AlF₃(11-20), one Al atom takes 1 of a neutral base", "what_changes": "the ligand", "here": "CO"}, {"series": "On α-AlF₃(11-20), one Al atom takes one CO after another", "what_changes": "their number", "here": 1}], "method": {"slab": "The slab was cut from the crystal, at r²SCAN+rVV10's lattice, as a stoichiometric and nonpolar one whose ending the learned potential PET-MAD chose. Both its sides were relaxed in r²SCAN+rVV10 before its lowest atoms were held. For this record DFT relaxed all but the 20 held atoms of the slab's 128 (Al₃₂F₉₆), in a periodic cell of 11.85 by 12.49 Å at 69° (1.39 nm²) that is 30 Å high.", "dft": "Plane-wave PAW DFT in our DFT code, with a cutoff of 570 eV (around which the plane waves fade out), the Γ point alone, Gaussian smearing of 0.02 eV and a dipole correction. Each gas is one molecule in a box, at the same cutoff. Structures were converged on r²SCAN+rVV10's own forces, to 0.03 eV/Å unless a doubt says otherwise, by our optimiser, in which a learned potential only chooses the next point. Each energy is then a single point with a search for lower electronic states, magnetic ones included. The values in HSE06-D3(BJ), rev-vdW-DF2, RPBE and ωB97M-V are such single points on r²SCAN+rVV10's structures, and not those methods' own minima or saddles. RPBE has no dispersion term, so can put a state that dispersion binds, as it does a large adsorbed molecule, far too high.", "search": "Each changed surface was searched with the potential PET-MAD-S 1.6, learned from r²SCAN without spin, with D3(BJ) added, in 144 to 480 relaxations from random starts, short hot dynamics, ligands placed anew and hops of anions. Only forms in which every ligand is whole and bonded to the reacting atom, and no other metal atom has moved by over 1.6 Å, were counted. Those counts include a deeper search, from new starts and with more moves of anions, for the surface without its Al atom and 3 F. The vacancy was also searched without the limit on moves. Molecules' shapes and spins were searched with the learned potential OrbMol-v2. DFT relaxed the lowest one or few of each, and its own lowest is given. A lower form may exist.", "crystal": "The bulk crystal is AlF₃ in the space group R-3c, relaxed in r²SCAN+rVV10, with a 5×5×5 mesh of k-points."}, "known_errors": ["This sort of step hasn't been checked against measurements on surfaces.", "A search with twice the effort and another seed led DFT to a form of one of the changed surfaces over 0.1 eV lower in 11 of 46 repeated cases (by up to 1.33 eV). Those repeats were made without any deeper search. On halides, slabs with 1.5 to 2.1 times the atoms changed 12 cases' energies by 0.076 eV on average (2.1% of their mean size), and by at most 0.22. VASP, on the same structures and where it found the same total moments, changed 26 cases' energies by 0.035 eV on average (1.3% of their mean size), and by at most 0.18. A finer k-mesh changed 24 cases' energies by 0.007 eV on average (0.2% of their mean size), and by at most 0.08.", "With two or more ligands on the atom, one search alone can miss a far lower form. ", "Molecules and crystals passed our check of the changes between like cases, against measured or tabulated enthalpies, which include the vibrations that these energies lack. r²SCAN+rVV10's mean errors, with their shares of the enthalpies' mean size, were 0.17 eV (5%) for 19 sublimations of halides, 0.10 eV (9%) for 13 gaseous dimers and adducts, 0.31 eV (33%) for 9 gas reactions that each exchange two to four F for Cl (half of it from InF₃ alone) and 0.33 eV (35%) for 4 reactions that form gaseous acetylacetonates. In the first two groups its values mostly lie above the enthalpies. On r²SCAN+rVV10's structures the four shares were 4, 8, 50 and 52% in HSE06-D3(BJ); 11, 10, 39 and 46% in rev-vdW-DF2; 43, 42, 41 and 53% in RPBE; 4, 5, 35 and 24% in ωB97M-V.", "Energies are electronic ones, extrapolated to no smearing, with no zero-point, thermal or entropy terms and no spin–orbit coupling. They hold for this slab and coverage, and the slab's size wasn't varied for this case.", "These are differences between minima. No barrier was calculated, nor any decomposition of the ligands, and each gas is the one written molecule, though some would condense or form larger ones."], "values": [{"quantity": "energy to take up the last ligand", "definition": "[the starting surface] + CO → [the surface with 1 CO on its Al atom]", "eV": {"r²SCAN+rVV10": -0.87, "HSE06-D3(BJ)": -0.77, "rev-vdW-DF2": -0.75, "RPBE": -0.39, "ωB97M-V": -0.75}, "agreement": "The 4 methods with dispersion agree on the sign, and span 0.12 eV, or 14% of r²SCAN+rVV10's value. RPBE, without dispersion, has the same sign as r²SCAN+rVV10."}, {"quantity": "energy for the atom to leave with its ligands", "definition": "[the surface with 1 CO on its Al atom] → [the surface without its Al atom and 3 F] + AlF₃(CO)", "eV": {"r²SCAN+rVV10": 4.41, "HSE06-D3(BJ)": 3.99, "rev-vdW-DF2": 3.63, "RPBE": 2.12, "ωB97M-V": 4.19}, "agreement": "The 4 methods with dispersion agree on the sign, and span 0.78 eV, or 18% of r²SCAN+rVV10's value. RPBE, without dispersion, has the same sign as r²SCAN+rVV10."}, {"quantity": "energy for the atom to leave as its plain halide", "definition": "[the starting surface] → [the surface without its Al atom and 3 F] + AlF₃", "eV": {"r²SCAN+rVV10": 4.28, "HSE06-D3(BJ)": 3.91, "rev-vdW-DF2": 3.52, "RPBE": 2.24, "ωB97M-V": 4.06}, "agreement": "The 4 methods with dispersion agree on the sign, and span 0.76 eV, or 18% of r²SCAN+rVV10's value. RPBE, without dispersion, has the same sign as r²SCAN+rVV10."}, {"quantity": "energy of the whole removal from this site", "definition": "[the starting surface] + CO → [the surface without its Al atom and 3 F] + AlF₃(CO)", "eV": {"r²SCAN+rVV10": 3.54, "HSE06-D3(BJ)": 3.22, "rev-vdW-DF2": 2.88, "RPBE": 1.73, "ωB97M-V": 3.44}, "agreement": "The 4 methods with dispersion agree on the sign, and span 0.66 eV, or 19% of r²SCAN+rVV10's value. RPBE, without dispersion, has the same sign as r²SCAN+rVV10."}, {"quantity": "energy of the vacancy's healing", "definition": "[the surface without its Al atom and 3 F] → [the surface without its Al atom and 3 F, with its other metal atoms free to change sites]", "eV": {"HSE06-D3(BJ)": -0.85, "rev-vdW-DF2": -0.84, "RPBE": -0.67, "ωB97M-V": -0.92}}, {"quantity": "energy of the whole removal from the bulk crystal", "definition": "[one Al atom's share of the bulk crystal] + CO → AlF₃(CO)", "eV": {"r²SCAN+rVV10": 2.69, "HSE06-D3(BJ)": 2.45, "rev-vdW-DF2": 2.19, "RPBE": 1.3, "ωB97M-V": 2.63}, "agreement": "The 4 methods with dispersion agree on the sign, and span 0.50 eV, or 19% of r²SCAN+rVV10's value. RPBE, without dispersion, has the same sign as r²SCAN+rVV10."}], "notes": ["The energies of leaving and removal are to the vacancy at the atom's own site. Adding the energy of healing gives them once its neighbours have moved."], "states": {"about": "All of these are r²SCAN+rVV10's, unless a key names another method. An atom's number is its place in the cell, and a bonded neighbour is any atom within about 1.3 times the sum of the covalent radii. A slab's gap and edges are those of the whole thin slab at its k-points, surface states and underside included, so they aren't the material's own. Where a molecule has no bound empty level, its LUMO is a state of its box. The dipole is the whole cell's, and is positive where its positive end is on top. Numbers differ from state to state. Positions are those of the reacting atom, its ligands and their bonded neighbours, or of the atoms around a vacancy, with the vacuum along +z.", "each": [{"state": "the starting surface", "formula": "Al₃₂F₉₆", "bonded_neighbours_Å": {"Al32": "F117 1.64, F90 1.76, F87 1.79, F86 1.81, F102 1.83"}, "bonds_that_tie_it_to_the_surface_Å": {"Al32": [1.76, 1.79, 1.81, 1.83]}, "bader_charges_e": {"Al32": 2.65}, "gap_eV": {"r²SCAN+rVV10": 7.12, "HSE06-D3(BJ)": 8.54}, "band_edges_from_the_vacuum_eV": {"r²SCAN+rVV10": {"highest_filled": -10.54, "lowest_empty": -3.43}, "HSE06-D3(BJ)": {"highest_filled": -11.74, "lowest_empty": -3.2}}, "dipole_e_Å": 0.0, "positions_Å": "Al32 2.21 5.83 14.37; F86 1.20 7.26 14.83; F87 0.74 5.15 13.60; F90 2.78 6.72 12.96; F102 3.07 4.34 13.75; F117 3.17 5.92 15.69"}, {"state": "the surface with 1 CO on its Al atom", "formula": "Al₃₂COF₉₆", "other_starts_relaxed_by_dft_lie_higher_by_eV": [0.36], "bonded_neighbours_Å": {"Al32": "F117 1.68, F90 1.81, F86 1.82, F102 1.83, F87 1.85, C129 2.18"}, "bonds_that_tie_it_to_the_surface_Å": {"Al32": [1.81, 1.82, 1.83, 1.85]}, "ligands'_bonds_to_metal_atoms_Å": ["CO: C129–Al32 2.18"], "rise_from_its_starting_place_Å": 0.07, "bader_charges_e": {"Al32": 2.64, "C129": 1.13, "sum over the ligands": 0.02}, "gap_eV": {"r²SCAN+rVV10": 6.52, "HSE06-D3(BJ)": 8.29}, "band_edges_from_the_vacuum_eV": {"r²SCAN+rVV10": {"highest_filled": -10.08, "lowest_empty": -3.56}, "HSE06-D3(BJ)": {"highest_filled": -11.28, "lowest_empty": -2.99}}, "dipole_e_Å": 0.35, "positions_Å": "Al32 2.23 5.83 14.44; F86 1.22 7.29 14.87; F87 0.74 5.21 13.53; F90 2.73 6.68 12.92; F102 3.03 4.30 13.83; F117 3.56 6.26 15.37; C129 1.45 4.89 16.24; O130 1.17 4.58 17.28"}, {"state": "CO", "formula": "CO", "bader_charges_e": {"C1": 1.21}}, {"state": "the surface without its Al atom and 3 F", "formula": "Al₃₁F₉₃", "other_starts_relaxed_by_dft_lie_higher_by_eV": [0.06, 0.1, 0.26, 0.53], "bonded_neighbours_Å": {"F113": "Al21 1.68", "F85": "Al16 1.67", "Al21": "F113 1.68, F88 1.82, F90 1.83, F87 1.83, F101 1.85, F89 1.87", "Al30": "F112 1.61, F73 1.71, F83 1.71, F108 1.75", "Al24": "F116 1.61, F106 1.71, F98 1.71, F104 1.71"}, "gap_eV": {"r²SCAN+rVV10": 6.67, "HSE06-D3(BJ)": 8.06}, "dipole_e_Å": 0.44, "positions_Å": "Al21 15.94 7.26 12.10; Al24 15.96 2.72 14.42; Al30 12.26 8.63 14.19; F85 12.39 5.20 13.55; F113 14.55 6.82 12.94"}, {"state": "AlF₃(CO)", "formula": "AlCOF₃", "bonded_neighbours_Å": {"Al1": "F4 1.64, F3 1.64, F2 1.64, C5 2.17"}, "bader_charges_e": {"Al1": 2.6, "F2": -0.87, "F3": -0.87, "F4": -0.87, "C5": 1.14}, "homo_lumo_gap_eV": {"r²SCAN+rVV10": 5.67, "HSE06-D3(BJ)": 7.4}, "positions_Å": "Al1 7.98 8.49 7.44; F2 6.68 8.53 6.43; F3 8.18 9.72 8.51; F4 9.29 7.62 6.99; C5 7.17 7.04 8.84; O6 6.75 6.30 9.56"}, {"state": "AlF₃", "formula": "AlF₃", "bonded_neighbours_Å": {"Al1": "F4 1.63, F3 1.63, F2 1.63"}, "bader_charges_e": {"Al1": 2.6, "F4": -0.87}}, {"state": "the surface without its Al atom and 3 F, with its other metal atoms free to change sites", "formula": "Al₃₁F₉₃", "other_starts_relaxed_by_dft_lie_higher_by_eV": [0.0, 0.1], "bonded_neighbours_Å": {"F88": "Al30 1.76, Al21 1.79", "F85": "Al16 1.80, Al30 1.84", "Al30": "F113 1.63, F88 1.76, F73 1.78, F85 1.84, F83 1.87", "F100": "Al24 1.64", "Al27": "F111 1.62, F108 1.68, F109 1.72, F107 1.72"}, "gap_eV": {"r²SCAN+rVV10": 6.77, "HSE06-D3(BJ)": 8.18}, "dipole_e_Å": 0.13}]}, "run_times": ["r²SCAN+rVV10 relaxation in our DFT code, with the learned potential PET-MAD choosing the steps, 11 runs (124 to 130 atoms): 43 to 155 s each on 16 vCPUs (AMD EPYC, Intel Xeon).", "r²SCAN+rVV10 single point in our DFT code, with a search for lower electronic states, 11 runs (124 to 130 atoms): 50 to 117 s each on 16 vCPUs (AMD EPYC, AMD EPYC 9755, Intel Xeon, Intel Xeon 6975P-C).", "search for low forms with the learned potential PET-MAD and D3(BJ), 5 runs (124 to 130 atoms): 1,113 to 3,736 s each on 16 vCPUs (AMD EPYC, Intel Xeon).", "search for low forms with the learned potential PET-MAD and D3(BJ) (128 atoms): 2,065 s on 32 vCPUs (Intel Xeon).", "rev-vdW-DF2 single point in our DFT code, with a search for lower electronic states, 4 runs (124 to 130 atoms): 34 to 63 s each on 16 vCPUs (AMD EPYC, Intel Xeon).", "RPBE single point in our DFT code, with a search for lower electronic states, 4 runs (124 to 130 atoms): 24 to 78 s each on 16 vCPUs (AMD EPYC, Intel Xeon).", "HSE06-D3(BJ) single point in our DFT code, with a search for lower electronic states, 3 runs (124 to 128 atoms): 11 s each on one H200.", "ωB97M-V single point in our DFT code, with a search for lower electronic states, 3 runs (124 to 128 atoms): 23 to 42 s each on one H200.", "HSE06-D3(BJ) single point in our DFT code, with a search for lower electronic states (130 atoms): 19 s on one H100.", "ωB97M-V single point in our DFT code, with a search for lower electronic states (130 atoms): 30 s on one H100.", "search for a molecule's low forms with the learned potential OrbMol-v2, 3 runs (3 to 6 atoms): 7 to 21 s each on 8 vCPUs (AMD EPYC, Intel Xeon).", "r²SCAN+rVV10 relaxation of a molecule in our DFT code, with the learned potential OrbMol-v2 choosing the steps, 3 runs (2 to 6 atoms): 11 to 28 s each on 16 vCPUs (AMD EPYC).", "r²SCAN+rVV10 single point of a molecule in our DFT code, with a search for lower electronic states, 3 runs (2 to 6 atoms): 29 to 44 s each on 8 vCPUs (AMD EPYC).", "rev-vdW-DF2 single point of a molecule in our DFT code, with a search for lower electronic states, 3 runs (2 to 6 atoms): 18 to 33 s each on 8 vCPUs (AMD EPYC).", "RPBE single point of a molecule in our DFT code, with a search for lower electronic states, 3 runs (2 to 6 atoms): 10 to 19 s each on 8 vCPUs (AMD EPYC).", "HSE06-D3(BJ) single point of a molecule in our DFT code, with a search for lower electronic states, 3 runs (2 to 6 atoms): 18 to 38 s each on 8 vCPUs (AMD EPYC).", "ωB97M-V single point of a molecule in our DFT code, with a search for lower electronic states, 3 runs (2 to 6 atoms): 63 to 105 s each on 8 vCPUs (AMD EPYC).", "r²SCAN+rVV10 single point of the bulk crystal in our DFT code, with a search for lower electronic states (8 atoms): 4 s on 16 vCPUs (AMD EPYC).", "rev-vdW-DF2 single point of the bulk crystal in our DFT code, with a search for lower electronic states (8 atoms): 4 s on 16 vCPUs (AMD EPYC).", "RPBE single point of the bulk crystal in our DFT code, with a search for lower electronic states (8 atoms): 3 s on 16 vCPUs (AMD EPYC).", "HSE06-D3(BJ) single point of the bulk crystal in our DFT code, with a search for lower electronic states (8 atoms): 42 s on 16 vCPUs (AMD EPYC).", "ωB97M-V single point of the bulk crystal in our DFT code, with a search for lower electronic states (8 atoms): 23 s on one H200."]}